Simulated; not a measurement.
{"formula": "Sc3MoC3", "space_group": "Cmcm", "property": "orbital make-up of the electronic states", "method": {"name": "r²SCAN, with Löwdin's projections of the states", "program": "our DFT code", "known_error": "In our tests on 61 crystals, our DFT code and VASP agreed within 0.05 eV on a centre and 1 point on a share nine times in ten, but another choice of orbitals often changes a share by 10 to 60% of itself, and typically moves a centre by 0.1 eV, or by 0.3 for an early metal's d and 0.7 for a metal's p."}, "notes": ["Our DFT code projects the states on free atoms' orbitals, made orthogonal by Löwdin's method, and our own script averages over energy, so counts and shares are approximate.", "A shell's centre is the mean energy of the middle 80% of its filled states, over all its element's atoms, and its marks are the means around their 10% and 90% points. Its count includes its share of the bonds, so a formally empty shell has one too.", "Energies are from the Fermi level, and states are counted down to −17 eV. A shell may have gaps between its marks, so its centre is a mean and needn't be a level. Weight in a distant band can pull a mark far out, and the centre too.", "Densities of states are of both spins, and are converged to about 5%, except beside narrow peaks and in dips. Those at the Fermi level are averaged over about 0.1 eV, so beside a steep edge they take in its tail.", "The rest of the states lies in shells that aren't named, such as most elements' outer s, or in no orbital, as between the atoms. Most metals' empty p shells aren't projected on, so their neighbours' counts and shares take in part of that weight.", "The d shell of Sc is wide enough to take in part of the neighbours' states, so its weight in the filled states and at the Fermi level can be too high."], "structure": {"cell": {"a": 8.603, "b": 9.635, "c": 4.742}, "sites": [["Sc", "4c", 0, 0.1113, 0.25], ["Sc", "8g", 0.2302, 0.381, 0.25], ["Mo", "4c", 0, 0.6759, 0.25], ["C", "4c", 0, 0.8745, 0.25], ["C", "8g", 0.223, 0.6208, 0.25]], "relaxed_in": "r²SCAN", "starting_structure": "a calculated one from the Alexandria database"}, "values": {"filled_shells": {"Sc 3d": {"electrons_per_atom": 1.7, "centre_eV": null, "lower_mark_eV": null, "upper_mark_eV": -0.5}, "Mo 4d": {"electrons_per_atom": 5.0, "centre_eV": -3.03, "lower_mark_eV": null, "upper_mark_eV": -1.0}, "C 2p": {"electrons_per_atom": 3.4, "centre_eV": -2.71, "lower_mark_eV": -4.4, "upper_mark_eV": -1.2}}, "states_at_the_fermi_level_per_eV_per_atom": 0.53, "mean_states_per_eV_per_atom_in_ranges_from_the_fermi_level": {"−1.5 to 0 eV": 0.4, "−0.3 to 0 eV": 0.42, "0 to 0.3 eV": 0.55, "0 to 1.5 eV": 0.42}, "shares_at_the_fermi_level_percent": {"Sc 3d": 54, "Mo 4d": 20, "C 2p": 13, "the rest": 13}, "states_at_the_fermi_level_per_eV_per_atom_of_its_element": {"Sc 3d": 0.67, "Mo 4d": 0.75, "C 2p": 0.16}}, "ground_state": {"method": "r²SCAN", "program": "our DFT code", "energy_above_hull_meV_per_atom": 50, "magnetic_order": "none"}, "notes_on_the_results": {"notes": ["Part of Sc 3d lies far down, among the s bands, which pull its lower mark down to −8.0 eV, and can pull its centre too, which comes out at −2.55 eV, so neither is given as a value.", "Part of Mo 4d lies far down, among the s bands, which pull its lower mark down to −7.3 eV, so that isn't given as a value.", "Within 1.5 eV of the Fermi level the density of states, per eV and atom and averaged over about 0.1 eV, is highest (0.96) at the lower end of that range. Within 1.5 eV of the Fermi level it is lowest (0.079) at −0.50 eV."]}, "run_times": {"this_property": ["Our DFT code, r²SCAN single point with density of states (14 atoms, 288 k-points, 1,400-point k-mesh for the density of states): 30 s on 16 vCPUs (AMD EPYC)."]}}